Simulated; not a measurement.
{"material": "amorphous Al₀.₇Ta₀.₃O₁.₈ on GaN", "family": "amorphous insulators on GaN and silicon carbide", "design": {"channel": "GaN", "host": "Al", "guest": "Ta", "share": 0.3, "nitrogen": 0}, "what": "one periodic stack of amorphous Al₀.₇Ta₀.₃O₁.₈ and GaN(0001), with two interfaces", "formula": "Al28Ga120Ta12H18N120O81", "method": "Quenched from the melt with the learned potential PET-MAD, and partly relaxed in r²SCAN with the channel's inner planes held. The barriers use this stack's line-up, HSE06 edges for the channel, and dielectric-dependent PBE0 edges for the vibrating glass. The channel is two mirrored halves, whose backs are capped with hydrogen and face each other across a gap.", "check_against_measurements": {"summary": "Barriers for holes were compared with 18 photoemission values from three groups, mostly of simple oxides on GaN. A change of insulator within one group's values was 0.63 eV off, against 1.03 eV for predicting no change, but among the metal oxides alone it was hardly better than predicting no change. Barriers for electrons failed the same check (1.6 eV off, no better than no change), and oxynitrides, the interface's own dipole and the other properties are unchecked.", "properties": {"barrier for holes": {"bar": "missed, with an error in a change of 0.63 eV, where 0.5 was allowed and predicting no change gives 1.03", "least_change_taken_as_resolved": "0.65 eV"}}, "failed": {"barrier for electrons": "an error in a change of 1.63 eV, against a bar of 0.50 and 1.60 for predicting no change"}}, "known_limit": "Against 12 measured cases on GaN and SiC, ten of this method's conduction edges were within about 0.8 eV, as often high as low. MgO's was about 3 eV too low, and that of an oxide of Al and Ti 1.5 eV too high. So a change in the barrier for electrons between insulators was no better than predicting none.", "caveats": ["By our own rule, a cell is partly crystallised if its cations' strongest Bragg peak is over half a perfect crystal's. Glassy ones have 0.15 to 0.4 of it, and some lie between.", "The hybrid's gaps of these glasses can miss those of real films by about 2 eV either way. Silica's is 9.9 eV against a measured 8.9 (Afanas'ev and Stesmans, 2000), and MgO's barriers on GaN are 2.3 eV for holes and 0.1 for electrons, against a measured 1.2 and 2.8 (Supardan and colleagues, 2019)."], "against_photoemission": "This very pair wasn't compared. In the check's Al₂O₃ on GaN, the insulator's conduction edge over the channel's valence edge is 0.13 eV above the median of 3 series of measurements (whose values span 0.8 eV), and the barrier for holes is within 0.1 eV of the median of 2 series of measurements (whose values span 0.8 eV). This design may miss by another amount.", "quench_ps": 13.8, "partly_crystallised": false, "strongest_bragg_peak_of_the_cations": 0.275, "barriers_ev": {"electrons": 2.324, "holes": 1.165}, "r2scan_gap_at_one_k_point_ev": 2.339, "largest_force_left_ev_angstrom": 0.087, "structure_from_learned_potential": {"lattice_angstrom": [[9.567, 5.524, 0.0], [-9.567, 5.524, 0.0], [0.0, 0.0, 46.067]], "sites_fractional": [["Ga", 0.9979, 0.5028, 0.6112], ["Ga", 0.1661, 0.8344, 0.6068], ["Ga", 0.0046, 0.0072, 0.6062], ["Ga", 0.1688, 0.3386, 0.6092], ["Ga", 0.336, 0.6728, 0.6067], ["Ga", 0.3339, 0.1685, 0.6089], ["Ga", 0.5042, 0.5038, 0.6069], ["Ga", 0.6713, 0.8383, 0.6102], ["Ga", 0.5043, 0.0031, 0.6067], ["Ga", 0.663, 0.3322, 0.6083], ["Ga", 0.8386, 0.6767, 0.6122], ["Ga", 0.8358, 0.1729, 0.609], ["N", 0.1642, 0.6654, 0.5952], ["N", 0.3344, 0.0017, 0.5941], ["N", 0.1713, 0.1743, 0.5948], ["N", 0.3359, 0.5039, 0.5942], ["N", 0.5062, 0.8366, 0.5946], ["N", 0.4992, 0.3346, 0.5948], ["N", 0.6729, 0.6724, 0.596], ["N", 0.8349, 0.0061, 0.5951], ["N", 0.6689, 0.1696, 0.594], ["N", 0.8322, 0.5056, 0.5969], ["N", 0.0008, 0.8368, 0.5946], ["N", 0.0034, 0.3405, 0.5957], ["Ga", 0.1655, 0.6655, 0.5526], ["Ga", 0.3334, 0.0003, 0.5522], ["Ga", 0.1679, 0.1683, 0.5524], ["Ga", 0.3332, 0.4999, 0.5523], ["Ga", 0.5016, 0.8338, 0.5523], ["Ga", 0.4998, 0.333, 0.5524], ["Ga", 0.6687, 0.6681, 0.5532], ["Ga", 0.8327, 0.0009, 0.5527], ["Ga", 0.6674, 0.1672, 0.5522], ["Ga", 0.8335, 0.5015, 0.5537], ["Ga", 0.9993, 0.8328, 0.5524], ["Ga", 0.0006, 0.3347, 0.5531], ["N", 0.0, 0.5, 0.5388], ["N", 0.1667, 0.8333, 0.5388], ["N", 0.0, 0.0, 0.5388], ["N", 0.1667, 0.3333, 0.5388], ["N", 0.3333, 0.6667, 0.5388], ["N", 0.3333, 0.1667, 0.5388], ["N", 0.5, 0.5, 0.5388], ["N", 0.6667, 0.8333, 0.5388], ["N", 0.5, 0.0, 0.5388], ["N", 0.6667, 0.3333, 0.5388], ["N", 0.8333, 0.6667, 0.5388], ["N", 0.8333, 0.1667, 0.5388], ["Ga", 0.0, 0.5, 0.4963], ["Ga", 0.1667, 0.8333, 0.4963], ["Ga", 0.0, 0.0, 0.4963], ["Ga", 0.1667, 0.3333, 0.4963], ["Ga", 0.3333, 0.6667, 0.4963], ["Ga", 0.3333, 0.1667, 0.4963], ["Ga", 0.5, 0.5, 0.4963], ["Ga", 0.6667, 0.8333, 0.4963], ["Ga", 0.5, 0.0, 0.4963], ["Ga", 0.6667, 0.3333, 0.4963], ["Ga", 0.8333, 0.6667, 0.4963], ["Ga", 0.8333, 0.1667, 0.4963], ["N", 0.1667, 0.6667, 0.4824], ["N", 0.3333, 1.0, 0.4824], ["N", 0.1667, 0.1667, 0.4824], ["N", 0.3333, 0.5, 0.4824], ["N", 0.5, 0.8333, 0.4824], ["N", 0.5, 0.3333, 0.4824], ["N", 0.6667, 0.6667, 0.4824], ["N", 0.8333, 1.0, 0.4824], ["N", 0.6667, 0.1667, 0.4824], ["N", 0.8333, 0.5, 0.4824], ["N", 0.0, 0.8333, 0.4824], ["N", 1.0, 0.3333, 0.4824], ["Ga", 0.1667, 0.6667, 0.4399], ["Ga", 0.3333, 1.0, 0.4399], ["Ga", 0.1667, 0.1667, 0.4399], ["Ga", 0.3333, 0.5, 0.4399], ["Ga", 0.5, 0.8333, 0.4399], ["Ga", 0.5, 0.3333, 0.4399], ["Ga", 0.6667, 0.6667, 0.4399], ["Ga", 0.8333, 1.0, 0.4399], ["Ga", 0.6667, 0.1667, 0.4399], ["Ga", 0.8333, 0.5, 0.4399], ["Ga", 0.0, 0.8333, 0.4399], ["Ga", 1.0, 0.3333, 0.4399], ["N", 0.0, 0.5, 0.426], ["N", 0.1667, 0.8333, 0.426], ["N", 0.0, 0.0, 0.426], ["N", 0.1667, 0.3333, 0.426], ["N", 0.3333, 0.6667, 0.426], ["N", 0.3333, 0.1667, 0.426], ["N", 0.5, 0.5, 0.426], ["N", 0.6667, 0.8333, 0.426], ["N", 0.5, 0.0, 0.426], ["N", 0.6667, 0.3333, 0.426], ["N", 0.8333, 0.6667, 0.426], ["N", 0.8333, 0.1667, 0.426], ["Ga", 0.0, 0.5, 0.3836], ["Ga", 0.1667, 0.8333, 0.3836], ["Ga", 0.0, 0.0, 0.3836], ["Ga", 0.1667, 0.3333, 0.3836], ["Ga", 0.3333, 0.6667, 0.3836], ["Ga", 0.3333, 0.1667, 0.3836], ["Ga", 0.5, 0.5, 0.3836], ["Ga", 0.6667, 0.8333, 0.3836], ["Ga", 0.5, 0.0, 0.3836], ["Ga", 0.6667, 0.3333, 0.3836], ["Ga", 0.8333, 0.6667, 0.3836], ["Ga", 0.8333, 0.1667, 0.3836], ["N", 0.1667, 0.6667, 0.3697], ["N", 0.3333, 1.0, 0.3697], ["N", 0.1667, 0.1667, 0.3697], ["N", 0.3333, 0.5, 0.3697], ["N", 0.5, 0.8333, 0.3697], ["N", 0.5, 0.3333, 0.3697], ["N", 0.6667, 0.6667, 0.3697], ["N", 0.8333, 1.0, 0.3697], ["N", 0.6667, 0.1667, 0.3697], ["N", 0.8333, 0.5, 0.3697], ["N", 0.0, 0.8333, 0.3697], ["N", 1.0, 0.3333, 0.3697], ["H", 0.3333, 1.0, 0.3475], ["H", 0.1667, 0.1667, 0.3475], ["H", 0.3333, 0.5, 0.3475], ["H", 0.5, 0.8333, 0.3475], ["H", 0.6667, 0.6667, 0.3475], ["H", 0.6667, 0.1667, 0.3475], ["H", 0.8333, 0.5, 0.3475], ["H", 0.0, 0.8333, 0.3475], ["H", 1.0, 0.3333, 0.3475], ["Ga", 0.0009, 0.4873, 0.9992], ["Ga", 0.1655, 0.8202, 0.002], ["Ga", 0.0072, 0.9955, 0.0015], ["Ga", 0.1589, 0.3185, 0.9972], ["Ga", 0.3356, 0.661, 0.9983], ["Ga", 0.3371, 0.1677, 0.0024], ["Ga", 0.5015, 0.5018, 0.9987], ["Ga", 0.6706, 0.8337, 0.9992], ["Ga", 0.4983, 0.9976, 0.001], ["Ga", 0.668, 0.3308, 0.0026], ["Ga", 0.8328, 0.663, 0.9985], ["Ga", 0.8285, 0.1608, 0.0016], ["N", 0.1687, 0.6551, 0.0143], ["N", 0.3295, 0.9944, 0.014], ["N", 0.1692, 0.1641, 0.0148], ["N", 0.3274, 0.4901, 0.0116], ["N", 0.4991, 0.8295, 0.0132], ["N", 0.5026, 0.3373, 0.0147], ["N", 0.6674, 0.6659, 0.0135], ["N", 0.8382, 0.9963, 0.0134], ["N", 0.6632, 0.1618, 0.0157], ["N", 0.8384, 0.4979, 0.013], ["N", 0.001, 0.8264, 0.0149], ["N", 0.9991, 0.3233, 0.0144], ["Ga", 0.1672, 0.6644, 0.0564], ["Ga", 0.3327, 0.9991, 0.0566], ["Ga", 0.1668, 0.1672, 0.0567], ["Ga", 0.3319, 0.4981, 0.0551], ["Ga", 0.4995, 0.8323, 0.0559], ["Ga", 0.5005, 0.3349, 0.0568], ["Ga", 0.6671, 0.6666, 0.0558], ["Ga", 0.8338, 0.9992, 0.0562], ["Ga", 0.6663, 0.166, 0.0573], ["Ga", 0.8352, 0.5009, 0.0558], ["Ga", 0.9998, 0.8321, 0.0566], ["Ga", 0.0007, 0.3325, 0.0563], ["N", 0.0, 0.5, 0.0703], ["N", 0.1667, 0.8333, 0.0703], ["N", 0.0, 0.0, 0.0703], ["N", 0.1667, 0.3333, 0.0703], ["N", 0.3333, 0.6667, 0.0703], ["N", 0.3333, 0.1667, 0.0703], ["N", 0.5, 0.5, 0.0703], ["N", 0.6667, 0.8333, 0.0703], ["N", 0.5, 0.0, 0.0703], ["N", 0.6667, 0.3333, 0.0703], ["N", 0.8333, 0.6667, 0.0703], ["N", 0.8333, 0.1667, 0.0703], ["Ga", 0.0, 0.5, 0.1128], ["Ga", 0.1667, 0.8333, 0.1128], ["Ga", 0.0, 0.0, 0.1128], ["Ga", 0.1667, 0.3333, 0.1128], ["Ga", 0.3333, 0.6667, 0.1128], ["Ga", 0.3333, 0.1667, 0.1128], ["Ga", 0.5, 0.5, 0.1128], ["Ga", 0.6667, 0.8333, 0.1128], ["Ga", 0.5, 0.0, 0.1128], ["Ga", 0.6667, 0.3333, 0.1128], ["Ga", 0.8333, 0.6667, 0.1128], ["Ga", 0.8333, 0.1667, 0.1128], ["N", 0.1667, 0.6667, 0.1267], ["N", 0.3333, 1.0, 0.1267], ["N", 0.1667, 0.1667, 0.1267], ["N", 0.3333, 0.5, 0.1267], ["N", 0.5, 0.8333, 0.1267], ["N", 0.5, 0.3333, 0.1267], ["N", 0.6667, 0.6667, 0.1267], ["N", 0.8333, 1.0, 0.1267], ["N", 0.6667, 0.1667, 0.1267], ["N", 0.8333, 0.5, 0.1267], ["N", 0.0, 0.8333, 0.1267], ["N", 1.0, 0.3333, 0.1267], ["Ga", 0.1667, 0.6667, 0.1691], ["Ga", 0.3333, 1.0, 0.1691], ["Ga", 0.1667, 0.1667, 0.1691], ["Ga", 0.3333, 0.5, 0.1691], ["Ga", 0.5, 0.8333, 0.1691], ["Ga", 0.5, 0.3333, 0.1691], ["Ga", 0.6667, 0.6667, 0.1691], ["Ga", 0.8333, 1.0, 0.1691], ["Ga", 0.6667, 0.1667, 0.1691], ["Ga", 0.8333, 0.5, 0.1691], ["Ga", 0.0, 0.8333, 0.1691], ["Ga", 1.0, 0.3333, 0.1691], ["N", 0.0, 0.5, 0.183], ["N", 0.1667, 0.8333, 0.183], ["N", 0.0, 0.0, 0.183], ["N", 0.1667, 0.3333, 0.183], ["N", 0.3333, 0.6667, 0.183], ["N", 0.3333, 0.1667, 0.183], ["N", 0.5, 0.5, 0.183], ["N", 0.6667, 0.8333, 0.183], ["N", 0.5, 0.0, 0.183], ["N", 0.6667, 0.3333, 0.183], ["N", 0.8333, 0.6667, 0.183], ["N", 0.8333, 0.1667, 0.183], ["Ga", 0.0, 0.5, 0.2255], ["Ga", 0.1667, 0.8333, 0.2255], ["Ga", 0.0, 0.0, 0.2255], ["Ga", 0.1667, 0.3333, 0.2255], ["Ga", 0.3333, 0.6667, 0.2255], ["Ga", 0.3333, 0.1667, 0.2255], ["Ga", 0.5, 0.5, 0.2255], ["Ga", 0.6667, 0.8333, 0.2255], ["Ga", 0.5, 0.0, 0.2255], ["Ga", 0.6667, 0.3333, 0.2255], ["Ga", 0.8333, 0.6667, 0.2255], ["Ga", 0.8333, 0.1667, 0.2255], ["N", 0.1667, 0.6667, 0.2394], ["N", 0.3333, 1.0, 0.2394], ["N", 0.1667, 0.1667, 0.2394], ["N", 0.3333, 0.5, 0.2394], ["N", 0.5, 0.8333, 0.2394], ["N", 0.5, 0.3333, 0.2394], ["N", 0.6667, 0.6667, 0.2394], ["N", 0.8333, 1.0, 0.2394], ["N", 0.6667, 0.1667, 0.2394], ["N", 0.8333, 0.5, 0.2394], ["N", 0.0, 0.8333, 0.2394], ["N", 1.0, 0.3333, 0.2394], ["H", 0.3333, 1.0, 0.2616], ["H", 0.1667, 0.1667, 0.2616], ["H", 0.3333, 0.5, 0.2616], ["H", 0.5, 0.8333, 0.2616], ["H", 0.6667, 0.6667, 0.2616], ["H", 0.6667, 0.1667, 0.2616], ["H", 0.8333, 0.5, 0.2616], ["H", 0.0, 0.8333, 0.2616], ["H", 1.0, 0.3333, 0.2616], ["O", 0.7471, 0.1237, 0.7609], ["O", 0.9351, 0.7269, 0.7577], ["O", 0.7627, 0.427, 0.7491], ["Al", 0.699, 0.2409, 0.7415], ["O", 0.8568, 0.0949, 0.9178], ["O", 0.0897, 0.2385, 0.8535], ["Ta", 0.7949, 0.3271, 0.6698], ["Al", 0.6926, 0.0137, 0.936], ["O", 0.2433, 0.5619, 0.8046], ["Al", 0.032, 0.0787, 0.7169], ["Ta", 0.8755, 0.9034, 0.6711], ["O", 0.8507, 0.6946, 0.9598], ["Al", 0.4944, 0.4617, 0.927], ["Al", 0.9004, 0.1129, 0.7764], ["O", 0.1025, 0.1391, 0.9011], ["O", 0.4506, 0.9283, 0.7566], ["O", 0.3485, 0.1211, 0.9141], ["Al", 0.9511, 0.1423, 0.8847], ["Ta", 0.6002, 0.9099, 0.7684], ["Al", 0.1596, 0.8109, 0.8916], ["O", 0.5924, 0.903, 0.8074], ["O", 0.5233, 0.1871, 0.7386], ["O", 0.8888, 0.7656, 0.8358], ["Al", 0.6482, 0.388, 0.8774], ["O", 0.3174, 0.3419, 0.9174], ["Al", 0.4623, 0.8598, 0.883], ["O", 0.3464, 0.2297, 0.8612], ["O", 0.2026, 0.9584, 0.7483], ["O", 0.0038, 0.9104, 0.7066], ["O", 0.3749, 0.4899, 0.8622], ["O", 0.7613, 0.2449, 0.7058], ["Ta", 0.2569, 0.3133, 0.8758], ["O", 0.5075, 0.5502, 0.9595], ["Al", 0.7598, 0.6035, 0.8213], ["O", 0.0417, 0.1068, 0.7552], ["O", 0.4873, 0.9886, 0.6464], ["O", 0.3512, 0.7224, 0.8592], ["O", 0.3436, 0.9696, 0.7019], ["O", 0.5794, 0.3767, 0.9129], ["O", 0.3285, 0.1385, 0.6485], ["O", 0.6423, 0.1404, 0.9157], ["O", 0.2475, 0.4309, 0.7527], ["O", 0.8073, 0.3877, 0.8825], ["O", 0.0598, 0.7024, 0.703], ["O", 0.5443, 0.618, 0.9073], ["Ta", 0.1913, 0.1271, 0.9344], ["Ta", 0.7309, 0.9507, 0.843], ["Al", 0.6987, 0.182, 0.8779], ["O", 0.7183, 0.6766, 0.7259], ["O", 0.0374, 0.4582, 0.9601], ["O", 0.1109, 0.2437, 0.9579], ["Ta", 0.1987, 0.6413, 0.8347], ["O", 0.5548, 0.2046, 0.8674], ["Al", 0.9776, 0.2671, 0.8303], ["O", 0.1116, 0.632, 0.9093], ["O", 0.879, 0.7237, 0.6531], ["O", 0.077, 0.6976, 0.861], ["O", 0.4976, 0.5104, 0.6471], ["O", 0.8103, 0.1664, 0.9625], ["O", 0.3489, 0.6715, 0.6467], ["O", 0.3971, 0.5635, 0.7023], ["Al", 0.1612, 0.059, 0.7722], ["Al", 0.0152, 0.8115, 0.9484], ["O", 0.1881, 0.964, 0.8624], ["O", 0.6074, 0.9953, 0.8649], ["Al", 0.7033, 0.5025, 0.723], ["O", 0.7926, 0.9195, 0.7643], ["O", 0.6465, 0.3258, 0.9632], ["O", 0.2061, 0.2142, 0.7096], ["O", 0.8551, 0.529, 0.808], ["Al", 0.5539, 0.6062, 0.8685], ["O", 0.179, 0.7752, 0.8113], ["Ta", 0.321, 0.3269, 0.7394], ["O", 0.8858, 0.0439, 0.6959], ["Ta", 0.3322, 0.9828, 0.6629], ["O", 0.8686, 0.0751, 0.814], ["O", 0.4951, 0.0315, 0.9616], ["O", 0.1059, 0.9886, 0.8052], ["Ta", 0.0784, 0.8497, 0.8318], ["O", 0.5144, 0.4455, 0.7292], ["O", 0.6542, 0.8575, 0.96], ["Al", 0.9067, 0.5531, 0.7719], ["O", 0.5433, 0.8558, 0.9154], ["O", 0.3152, 0.2197, 0.77], ["O", 0.9598, 0.5045, 0.6522], ["O", 0.0244, 0.3435, 0.9044], ["O", 0.0954, 0.89, 0.9161], ["Al", 0.1608, 0.6256, 0.9455], ["O", 0.3559, 0.1982, 0.9623], ["Al", 0.5165, 0.7132, 0.939], ["Ta", 0.5243, 0.186, 0.939], ["O", 0.3479, 0.9208, 0.8896], ["O", 0.7854, 0.4966, 0.6906], ["O", 0.0532, 0.456, 0.8487], ["O", 0.649, 0.5202, 0.8552], ["O", 0.5293, 0.7303, 0.7523], ["O", 0.1345, 0.7595, 0.9627], ["Al", 0.1358, 0.4628, 0.7756], ["O", 0.8419, 0.2153, 0.6476], ["O", 0.1908, 0.3674, 0.6492], ["O", 0.3364, 0.6666, 0.956], ["O", 0.0143, 0.298, 0.7918], ["O", 0.6934, 0.6433, 0.7908], ["Al", 0.9955, 0.4705, 0.8857], ["O", 0.0093, 0.0185, 0.646], ["O", 0.0662, 0.9848, 0.9631], ["O", 0.7121, 0.8491, 0.6498], ["O", 0.8674, 0.9729, 0.8684], ["O", 0.0464, 0.5367, 0.7617], ["O", 0.1733, 0.8292, 0.647], ["Al", 0.7856, 0.754, 0.7629], ["Al", 0.0606, 0.8131, 0.7287], ["Al", 0.3661, 0.088, 0.8756], ["O", 0.8428, 0.19, 0.8587], ["Al", 0.5363, 0.6228, 0.727], ["O", 0.6443, 0.3013, 0.6479], ["Ta", 0.3519, 0.522, 0.6633], ["Al", 0.9475, 0.6349, 0.6747], ["O", 0.6255, 0.7587, 0.8493], ["Al", 0.385, 0.0198, 0.7383], ["Al", 0.9693, 0.2647, 0.9403]]}, "structure_after_r2scan": {"lattice_angstrom": [[9.567, 5.524, 0.0], [-9.567, 5.524, 0.0], [0.0, 0.0, 46.067]], "sites_fractional": [["Ga", 0.9957, 0.5016, 0.6118], ["Ga", 0.1651, 0.834, 0.6069], ["Ga", 0.0034, 0.0065, 0.6063], ["Ga", 0.1683, 0.3378, 0.6099], ["Ga", 0.335, 0.6718, 0.6077], ["Ga", 0.333, 0.169, 0.6086], ["Ga", 0.5038, 0.5044, 0.6072], ["Ga", 0.6714, 0.839, 0.6109], ["Ga", 0.503, 0.0028, 0.6073], ["Ga", 0.6625, 0.3338, 0.6084], ["Ga", 0.8382, 0.6765, 0.6125], ["Ga", 0.8338, 0.1741, 0.6107], ["N", 0.1633, 0.6645, 0.5956], ["N", 0.3338, 0.0017, 0.5941], ["N", 0.1699, 0.1739, 0.5948], ["N", 0.335, 0.5037, 0.5945], ["N", 0.5052, 0.8363, 0.5952], ["N", 0.4985, 0.3352, 0.5947], ["N", 0.6729, 0.6733, 0.5962], ["N", 0.8343, 0.0079, 0.5957], ["N", 0.6679, 0.1704, 0.5946], ["N", 0.8317, 0.5058, 0.5968], ["N", 0.9997, 0.8364, 0.5945], ["N", 0.0019, 0.3395, 0.5965], ["Ga", 0.1655, 0.6653, 0.5529], ["Ga", 0.3335, 0.0004, 0.5523], ["Ga", 0.1677, 0.1684, 0.5525], ["Ga", 0.3331, 0.4999, 0.5526], ["Ga", 0.5014, 0.8337, 0.5528], ["Ga", 0.4998, 0.3332, 0.5525], ["Ga", 0.6688, 0.6684, 0.5534], ["Ga", 0.8326, 0.0013, 0.5531], ["Ga", 0.6673, 0.1672, 0.5526], ["Ga", 0.8336, 0.5017, 0.5538], ["Ga", 0.9991, 0.8327, 0.5525], ["Ga", 0.0003, 0.3344, 0.5536], ["N", 0.0, 0.5, 0.5388], ["N", 0.1667, 0.8333, 0.5388], ["N", 0.0, 0.0, 0.5388], ["N", 0.1667, 0.3333, 0.5388], ["N", 0.3333, 0.6667, 0.5388], ["N", 0.3333, 0.1667, 0.5388], ["N", 0.5, 0.5, 0.5388], ["N", 0.6667, 0.8333, 0.5388], ["N", 0.5, 0.0, 0.5388], ["N", 0.6667, 0.3333, 0.5388], ["N", 0.8333, 0.6667, 0.5388], ["N", 0.8333, 0.1667, 0.5388], ["Ga", 0.0, 0.5, 0.4963], ["Ga", 0.1667, 0.8333, 0.4963], ["Ga", 0.0, 0.0, 0.4963], ["Ga", 0.1667, 0.3333, 0.4963], ["Ga", 0.3333, 0.6667, 0.4963], ["Ga", 0.3333, 0.1667, 0.4963], ["Ga", 0.5, 0.5, 0.4963], ["Ga", 0.6667, 0.8333, 0.4963], ["Ga", 0.5, 0.0, 0.4963], ["Ga", 0.6667, 0.3333, 0.4963], ["Ga", 0.8333, 0.6667, 0.4963], ["Ga", 0.8333, 0.1667, 0.4963], ["N", 0.1667, 0.6667, 0.4824], ["N", 0.3333, 1.0, 0.4824], ["N", 0.1667, 0.1667, 0.4824], ["N", 0.3333, 0.5, 0.4824], ["N", 0.5, 0.8333, 0.4824], ["N", 0.5, 0.3333, 0.4824], ["N", 0.6667, 0.6667, 0.4824], ["N", 0.8333, 1.0, 0.4824], ["N", 0.6667, 0.1667, 0.4824], ["N", 0.8333, 0.5, 0.4824], ["N", 0.0, 0.8333, 0.4824], ["N", 1.0, 0.3333, 0.4824], ["Ga", 0.1667, 0.6667, 0.4399], ["Ga", 0.3333, 1.0, 0.4399], ["Ga", 0.1667, 0.1667, 0.4399], ["Ga", 0.3333, 0.5, 0.4399], ["Ga", 0.5, 0.8333, 0.4399], ["Ga", 0.5, 0.3333, 0.4399], ["Ga", 0.6667, 0.6667, 0.4399], ["Ga", 0.8333, 1.0, 0.4399], ["Ga", 0.6667, 0.1667, 0.4399], ["Ga", 0.8333, 0.5, 0.4399], ["Ga", 0.0, 0.8333, 0.4399], ["Ga", 1.0, 0.3333, 0.4399], ["N", 0.0, 0.5, 0.426], ["N", 0.1667, 0.8333, 0.426], ["N", 0.0, 0.0, 0.426], ["N", 0.1667, 0.3333, 0.426], ["N", 0.3333, 0.6667, 0.426], ["N", 0.3333, 0.1667, 0.426], ["N", 0.5, 0.5, 0.426], ["N", 0.6667, 0.8333, 0.426], ["N", 0.5, 0.0, 0.426], ["N", 0.6667, 0.3333, 0.426], ["N", 0.8333, 0.6667, 0.426], ["N", 0.8333, 0.1667, 0.426], ["Ga", 0.0, 0.5, 0.3836], ["Ga", 0.1667, 0.8333, 0.3836], ["Ga", 0.0, 0.0, 0.3836], ["Ga", 0.1667, 0.3333, 0.3836], ["Ga", 0.3333, 0.6667, 0.3836], ["Ga", 0.3333, 0.1667, 0.3836], ["Ga", 0.5, 0.5, 0.3836], ["Ga", 0.6667, 0.8333, 0.3836], ["Ga", 0.5, 0.0, 0.3836], ["Ga", 0.6667, 0.3333, 0.3836], ["Ga", 0.8333, 0.6667, 0.3836], ["Ga", 0.8333, 0.1667, 0.3836], ["N", 0.1667, 0.6667, 0.3697], ["N", 0.3333, 1.0, 0.3697], ["N", 0.1667, 0.1667, 0.3697], ["N", 0.3333, 0.5, 0.3697], ["N", 0.5, 0.8333, 0.3697], ["N", 0.5, 0.3333, 0.3697], ["N", 0.6667, 0.6667, 0.3697], ["N", 0.8333, 1.0, 0.3697], ["N", 0.6667, 0.1667, 0.3697], ["N", 0.8333, 0.5, 0.3697], ["N", 0.0, 0.8333, 0.3697], ["N", 1.0, 0.3333, 0.3697], ["H", 0.3333, 1.0, 0.3475], ["H", 0.1667, 0.1667, 0.3475], ["H", 0.3333, 0.5, 0.3475], ["H", 0.5, 0.8333, 0.3475], ["H", 0.6667, 0.6667, 0.3475], ["H", 0.6667, 0.1667, 0.3475], ["H", 0.8333, 0.5, 0.3475], ["H", 0.0, 0.8333, 0.3475], ["H", 1.0, 0.3333, 0.3475], ["Ga", 0.9989, 0.4881, 0.9991], ["Ga", 0.1633, 0.821, 0.0008], ["Ga", 0.0064, 0.9945, 0.0003], ["Ga", 0.157, 0.3212, 0.9981], ["Ga", 0.3345, 0.6624, 0.9984], ["Ga", 0.3372, 0.1699, 0.0023], ["Ga", 0.5004, 0.5027, 0.9984], ["Ga", 0.669, 0.8344, 0.9991], ["Ga", 0.4965, 0.9986, 0.0007], ["Ga", 0.6663, 0.3311, 0.0017], ["Ga", 0.8316, 0.6646, 0.9986], ["Ga", 0.8272, 0.1617, 0.0013], ["N", 0.1671, 0.6566, 0.0139], ["N", 0.3276, 0.9954, 0.0136], ["N", 0.1671, 0.164, 0.0143], ["N", 0.327, 0.4916, 0.0118], ["N", 0.498, 0.8311, 0.0133], ["N", 0.5025, 0.3388, 0.0147], ["N", 0.6657, 0.6668, 0.0135], ["N", 0.8383, 0.9973, 0.0129], ["N", 0.6618, 0.1625, 0.0155], ["N", 0.8364, 0.4981, 0.0128], ["N", 0.0009, 0.828, 0.0147], ["N", 0.997, 0.3245, 0.0146], ["Ga", 0.167, 0.6648, 0.0561], ["Ga", 0.3323, 0.999, 0.0563], ["Ga", 0.1663, 0.1668, 0.0564], ["Ga", 0.3321, 0.4985, 0.0552], ["Ga", 0.4995, 0.8327, 0.0559], ["Ga", 0.5008, 0.3353, 0.0566], ["Ga", 0.6667, 0.6667, 0.0557], ["Ga", 0.8341, 0.9993, 0.0559], ["Ga", 0.6659, 0.1662, 0.057], ["Ga", 0.8346, 0.5006, 0.0557], ["Ga", 0.9999, 0.8325, 0.0564], ["Ga", 0.0002, 0.3326, 0.0564], ["N", 0.0, 0.5, 0.0703], ["N", 0.1667, 0.8333, 0.0703], ["N", 0.0, 0.0, 0.0703], ["N", 0.1667, 0.3333, 0.0703], ["N", 0.3333, 0.6667, 0.0703], ["N", 0.3333, 0.1667, 0.0703], ["N", 0.5, 0.5, 0.0703], ["N", 0.6667, 0.8333, 0.0703], ["N", 0.5, 0.0, 0.0703], ["N", 0.6667, 0.3333, 0.0703], ["N", 0.8333, 0.6667, 0.0703], ["N", 0.8333, 0.1667, 0.0703], ["Ga", 0.0, 0.5, 0.1128], ["Ga", 0.1667, 0.8333, 0.1128], ["Ga", 0.0, 0.0, 0.1128], ["Ga", 0.1667, 0.3333, 0.1128], ["Ga", 0.3333, 0.6667, 0.1128], ["Ga", 0.3333, 0.1667, 0.1128], ["Ga", 0.5, 0.5, 0.1128], ["Ga", 0.6667, 0.8333, 0.1128], ["Ga", 0.5, 0.0, 0.1128], ["Ga", 0.6667, 0.3333, 0.1128], ["Ga", 0.8333, 0.6667, 0.1128], ["Ga", 0.8333, 0.1667, 0.1128], ["N", 0.1667, 0.6667, 0.1267], ["N", 0.3333, 1.0, 0.1267], ["N", 0.1667, 0.1667, 0.1267], ["N", 0.3333, 0.5, 0.1267], ["N", 0.5, 0.8333, 0.1267], ["N", 0.5, 0.3333, 0.1267], ["N", 0.6667, 0.6667, 0.1267], ["N", 0.8333, 1.0, 0.1267], ["N", 0.6667, 0.1667, 0.1267], ["N", 0.8333, 0.5, 0.1267], ["N", 0.0, 0.8333, 0.1267], ["N", 1.0, 0.3333, 0.1267], ["Ga", 0.1667, 0.6667, 0.1691], ["Ga", 0.3333, 1.0, 0.1691], ["Ga", 0.1667, 0.1667, 0.1691], ["Ga", 0.3333, 0.5, 0.1691], ["Ga", 0.5, 0.8333, 0.1691], ["Ga", 0.5, 0.3333, 0.1691], ["Ga", 0.6667, 0.6667, 0.1691], ["Ga", 0.8333, 1.0, 0.1691], ["Ga", 0.6667, 0.1667, 0.1691], ["Ga", 0.8333, 0.5, 0.1691], ["Ga", 0.0, 0.8333, 0.1691], ["Ga", 1.0, 0.3333, 0.1691], ["N", 0.0, 0.5, 0.183], ["N", 0.1667, 0.8333, 0.183], ["N", 0.0, 0.0, 0.183], ["N", 0.1667, 0.3333, 0.183], ["N", 0.3333, 0.6667, 0.183], ["N", 0.3333, 0.1667, 0.183], ["N", 0.5, 0.5, 0.183], ["N", 0.6667, 0.8333, 0.183], ["N", 0.5, 0.0, 0.183], ["N", 0.6667, 0.3333, 0.183], ["N", 0.8333, 0.6667, 0.183], ["N", 0.8333, 0.1667, 0.183], ["Ga", 0.0, 0.5, 0.2255], ["Ga", 0.1667, 0.8333, 0.2255], ["Ga", 0.0, 0.0, 0.2255], ["Ga", 0.1667, 0.3333, 0.2255], ["Ga", 0.3333, 0.6667, 0.2255], ["Ga", 0.3333, 0.1667, 0.2255], ["Ga", 0.5, 0.5, 0.2255], ["Ga", 0.6667, 0.8333, 0.2255], ["Ga", 0.5, 0.0, 0.2255], ["Ga", 0.6667, 0.3333, 0.2255], ["Ga", 0.8333, 0.6667, 0.2255], ["Ga", 0.8333, 0.1667, 0.2255], ["N", 0.1667, 0.6667, 0.2394], ["N", 0.3333, 1.0, 0.2394], ["N", 0.1667, 0.1667, 0.2394], ["N", 0.3333, 0.5, 0.2394], ["N", 0.5, 0.8333, 0.2394], ["N", 0.5, 0.3333, 0.2394], ["N", 0.6667, 0.6667, 0.2394], ["N", 0.8333, 1.0, 0.2394], ["N", 0.6667, 0.1667, 0.2394], ["N", 0.8333, 0.5, 0.2394], ["N", 0.0, 0.8333, 0.2394], ["N", 1.0, 0.3333, 0.2394], ["H", 0.3333, 1.0, 0.2616], ["H", 0.1667, 0.1667, 0.2616], ["H", 0.3333, 0.5, 0.2616], ["H", 0.5, 0.8333, 0.2616], ["H", 0.6667, 0.6667, 0.2616], ["H", 0.6667, 0.1667, 0.2616], ["H", 0.8333, 0.5, 0.2616], ["H", 0.0, 0.8333, 0.2616], ["H", 1.0, 0.3333, 0.2616], ["O", 0.7309, 0.1179, 0.7612], ["O", 0.9073, 0.6871, 0.7514], ["O", 0.7587, 0.4138, 0.7531], ["Al", 0.67, 0.2292, 0.7438], ["O", 0.8506, 0.0927, 0.9184], ["O", 0.0738, 0.2192, 0.8533], ["Ta", 0.7797, 0.3269, 0.6718], ["Al", 0.6861, 0.0135, 0.936], ["O", 0.2537, 0.5394, 0.8049], ["Al", 0.0438, 0.0717, 0.7185], ["Ta", 0.8773, 0.9053, 0.6715], ["O", 0.8458, 0.6973, 0.9604], ["Al", 0.4881, 0.4628, 0.9263], ["Al", 0.8863, 0.1027, 0.7755], ["O", 0.0938, 0.1327, 0.902], ["O", 0.4449, 0.9249, 0.7533], ["O", 0.3301, 0.1115, 0.9148], ["Al", 0.9391, 0.1361, 0.8848], ["Ta", 0.5842, 0.8975, 0.7687], ["Al", 0.1456, 0.7815, 0.8906], ["O", 0.5732, 0.9007, 0.8076], ["O", 0.4875, 0.1866, 0.745], ["O", 0.8739, 0.7454, 0.8453], ["Al", 0.6344, 0.379, 0.8767], ["O", 0.3099, 0.3459, 0.9169], ["Al", 0.4511, 0.8538, 0.8838], ["O", 0.3226, 0.2093, 0.8616], ["O", 0.1835, 0.935, 0.7496], ["O", 0.9958, 0.8973, 0.7069], ["O", 0.3624, 0.4772, 0.8611], ["O", 0.7093, 0.2302, 0.7062], ["Ta", 0.2417, 0.3024, 0.8752], ["O", 0.5046, 0.5509, 0.9591], ["Al", 0.7534, 0.6074, 0.8235], ["O", 0.0263, 0.0841, 0.7564], ["O", 0.4846, 0.9918, 0.647], ["O", 0.348, 0.7107, 0.861], ["O", 0.3407, 0.9846, 0.7021], ["O", 0.5673, 0.3721, 0.9122], ["O", 0.3263, 0.1408, 0.6482], ["O", 0.6369, 0.1388, 0.9154], ["O", 0.2679, 0.4037, 0.7554], ["O", 0.796, 0.3813, 0.8802], ["O", 0.0754, 0.7037, 0.7012], ["O", 0.5344, 0.6167, 0.9064], ["Ta", 0.1906, 0.1463, 0.936], ["Ta", 0.7181, 0.944, 0.8429], ["Al", 0.6865, 0.1757, 0.8768], ["O", 0.7045, 0.6807, 0.727], ["O", 0.0316, 0.4572, 0.96], ["O", 0.1064, 0.2498, 0.9584], ["Ta", 0.2046, 0.6207, 0.8338], ["O", 0.5375, 0.1938, 0.8681], ["Al", 0.9679, 0.253, 0.8292], ["O", 0.1145, 0.6176, 0.909], ["O", 0.8771, 0.7215, 0.6535], ["O", 0.0626, 0.6568, 0.8612], ["O", 0.499, 0.5121, 0.6472], ["O", 0.8055, 0.1689, 0.9625], ["O", 0.3471, 0.6674, 0.6476], ["O", 0.3971, 0.5545, 0.7031], ["Al", 0.1337, 0.027, 0.7751], ["Al", 0.0066, 0.8057, 0.9456], ["O", 0.1798, 0.9349, 0.8566], ["O", 0.5936, 0.9878, 0.8649], ["Al", 0.7279, 0.5245, 0.7282], ["O", 0.7747, 0.9121, 0.7641], ["O", 0.6393, 0.3215, 0.9625], ["O", 0.2283, 0.1876, 0.7167], ["O", 0.8887, 0.5783, 0.8087], ["Al", 0.5398, 0.5993, 0.8674], ["O", 0.1812, 0.7491, 0.8118], ["Ta", 0.3462, 0.2925, 0.747], ["O", 0.9085, 0.0563, 0.6959], ["Ta", 0.3283, 0.9856, 0.6629], ["O", 0.856, 0.0642, 0.8135], ["O", 0.4875, 0.031, 0.9613], ["O", 0.0386, 0.9075, 0.8007], ["Ta", 0.0494, 0.7993, 0.8311], ["O", 0.5293, 0.443, 0.7352], ["O", 0.649, 0.8583, 0.9601], ["Al", 0.9159, 0.5435, 0.7727], ["O", 0.5369, 0.8563, 0.9159], ["O", 0.29, 0.1819, 0.7802], ["O", 0.9522, 0.5012, 0.6521], ["O", 0.0129, 0.3365, 0.9025], ["O", 0.0547, 0.8405, 0.9106], ["Al", 0.1579, 0.6237, 0.9454], ["O", 0.3576, 0.2106, 0.9625], ["Al", 0.5118, 0.7137, 0.9389], ["Ta", 0.5159, 0.1831, 0.938], ["O", 0.3319, 0.9081, 0.8908], ["O", 0.7983, 0.5045, 0.6944], ["O", 0.0454, 0.4359, 0.8457], ["O", 0.6302, 0.5067, 0.854], ["O", 0.5082, 0.712, 0.7559], ["O", 0.1295, 0.759, 0.9617], ["Al", 0.1477, 0.4434, 0.7753], ["O", 0.8277, 0.2153, 0.6493], ["O", 0.1918, 0.362, 0.6499], ["O", 0.3332, 0.666, 0.9566], ["O", 0.0106, 0.2824, 0.7907], ["O", 0.6945, 0.6458, 0.792], ["Al", 0.9895, 0.4696, 0.8822], ["O", 0.0123, 0.0138, 0.646], ["O", 0.0671, 0.9848, 0.9608], ["O", 0.7144, 0.8544, 0.6504], ["O", 0.8489, 0.965, 0.8694], ["O", 0.0537, 0.5209, 0.7636], ["O", 0.1708, 0.8301, 0.647], ["Al", 0.7764, 0.7515, 0.763], ["Al", 0.0529, 0.7975, 0.7274], ["Al", 0.3431, 0.0681, 0.8754], ["O", 0.8291, 0.1805, 0.8575], ["Al", 0.5175, 0.6014, 0.7311], ["O", 0.6405, 0.3148, 0.6483], ["Ta", 0.3522, 0.5185, 0.6643], ["Al", 0.9531, 0.6362, 0.6744], ["O", 0.6162, 0.7502, 0.8475], ["Al", 0.3648, 0.0095, 0.7393], ["Al", 0.9609, 0.2675, 0.9394]]}, "definitions": "The barrier for holes is the channel's valence edge less the insulator's, and that for electrons is the insulator's conduction edge less the channel's. By our own rule, the glass's valence edge passes over one filled level for every 20 anions, which in oxides usually puts it 0.2 to 0.7 eV under the highest, and with nitrogen can put it further. Its conduction edge passes over up to as many empty levels that are spread over fewer than ten atoms.", "run_times": ["r²SCAN and HSE06 on the channel's crystal (4 atoms): 11 s on 16 vCPUs (Intel Xeon).", "melt, quench and vibrations of the glass with PET-MAD, 6 runs (112 atoms): 2,034 to 2,178 s each on 4 vCPUs (AMD EPYC).", "r²SCAN relaxation of the glass in the DFT code, 6 runs (112 atoms): 104 to 454 s each on 16 vCPUs (AMD EPYC, Intel Xeon).", "levels of the glass in the DFT code, once with HSE06 and twice with dielectric-dependent PBE0, 6 runs (112 atoms): 170 to 621 s each on 16 vCPUs (AMD EPYC, Intel Xeon).", "melt and quench of the insulator on the channel with PET-MAD, 10 runs (289 atoms): 720 to 1,688 s each on 16 vCPUs (AMD EPYC, Intel Xeon).", "r²SCAN relaxation of the stack in the DFT code, 10 runs (379 atoms): 298 to 665 s each on 16 vCPUs (AMD EPYC, Intel Xeon)."]}